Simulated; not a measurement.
{"formula": "SrF2", "space_group": "Fm-3m", "property": "the gap and the moments in a hybrid functional", "method": {"name": "a hybrid functional, starting from the crystal as relaxed in r²SCAN", "program": "dft", "settings": {"hybrid": "r2SCANh"}, "run_in": "r²SCANh", "as_run": ["The DFT code calculated the crystal as relaxed in r²SCAN, with no atom moved, in r²SCANh, which has 10% exact exchange at every range, with the rest of exchange and correlation from r²SCAN."], "in_general": "Bands and any moments are made self-consistent in the hybrid from the ground state's magnetic order, with atoms held and without spin–orbit coupling. The less a crystal screens, the more exact exchange it needs. In our tests against 125 nonmagnetic solids' measured gaps, HSE06 was mostly nearer where PBE0 gave under 5 eV, which averaged 0.5 too wide. PBE0 was nearer above. Beyond 6.5 eV both fell short. The DFT code gives the levels and the moments, and our own scripts find the band edges among them."}, "notes": ["The DFT code calculated the crystal as relaxed in r²SCAN, with no atom moved, in r²SCANh, which has 10% exact exchange at every range, with the rest of exchange and correlation from r²SCAN."], "structure": {"cell": {"a": 5.791}, "sites": [["Sr", "4a", 0, 0, 0], ["F", "8c", 0.25, 0.25, 0.25]], "relaxed_in": "r²SCAN", "starting_structure": "a measured one from the Crystallography Open Database"}, "values": {"band_gap_by_r²SCANh_in_eV": 8.61}, "notes_on_the_results": {"notes": ["Band gap (r²SCANh): 8.61 eV, indirect, from X to Γ. The least direct gap is 8.71 eV, at Γ. r²SCAN's own gap is 7.60 eV, and its least direct gap is 7.70 eV."]}, "run_times": {"this_calculation": ["r²SCANh single point with band energies (3 atoms, 5×5×5 k-mesh, bands at 4 k-points): 20 s on 16 vCPUs (AMD EPYC)."]}}